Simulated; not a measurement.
{"formula": "Ti6Fe5Ru", "space_group": "Immm", "property": "optical response and colour of a metal", "method": {"name": "r²SCAN", "program": "dft", "known_error": "In our tests on 21 metals, its reflectance near 633 nm missed the measured one by 4 percentage points in the median, but by 19 to 28 in copper, TiN and AuAl₂, and in an earlier test by 38 in VN."}, "notes": ["The spectrum is that of independent particles, without local fields or spin–orbit coupling. The free electrons' damping isn't calculated, but taken as 0.1 eV. The transitions between bands are smeared by 0.1 eV, and their lifetimes, which would smooth peaks and dips, are left out.", "A reflectance is a flat surface's at normal incidence, and the colour is that of its mirror reflection in daylight. They and ε are means over polarisations. The film is free-standing and has that mean ε, and the sunlight is AM1.5G. The sphere is far smaller than the wavelength, and a value for a range is a mean over photon energy.", "The lowest plasmon is taken as the first energy at which ε₁ rises through zero with an ε₂ under 2, or under 5 if that zero is sharp. The strongest peak of energy loss can lie far higher. Over 8 eV ε₁ often grazes zero, so the plasmon can be many eV wide, and another zero could have counted. Its energy hasn't been tested against measurement.", "The remaining notes are on the crystal's structure and ground state.", "r²SCAN puts the magnetic metals Cr, Fe and Co too low in energy beside many of their compounds, so one that has been made can seem unstable, most of all where that element is among its competing phases."], "structure": {"cell": {"a": 4.19, "b": 5.926, "c": 12.565}, "sites": [["Ti", "4g", 0, 0.2448, 0], ["Ti", "8l", 0, 0.2525, 0.3312], ["Fe", "2b", 0, 0.5, 0.5], ["Fe", "4i", 0, 0, 0.1666], ["Fe", "4j", 0.5, 0, 0.3321], ["Ru", "2c", 0.5, 0.5, 0]], "relaxed_in": "r²SCAN", "starting_structure": "a calculated one from the Alexandria database"}, "values": {"unscreened_plasma_energy_of_free_electrons_eV": 3.68, "least_unscreened_plasma_energy_over_polarisations_eV": 3.46, "polarisation_of_plasmon_and_onset": "none, as they are those of the mean ε", "lowest_plasmon_eV": 10.4, "interband_onset_eV": null, "reflectance_percent": {"450 nm": 61, "550 nm": 59, "633 nm": 59, "650 nm": 58}, "permittivity_at_633_nm": {"ε1": 22, "ε2": 36}, "interband_ε2": {"0.5 eV": 19, "0.75 eV": 18, "1 eV": 18, "1.25 eV": 18, "1.5 eV": 22, "2 eV": 36, "3 eV": 31, "5 eV": 11}, "colour_CIELAB": {"L*": 81, "a*": 0, "b*": -2, "C*": 2}, "sunlight_absorbed_by_an_opaque_piece_percent": 44, "daylight_through_a_10_nm_film_percent": 11, "width_of_hyperbolic_range_eV": 0.0, "absorption_of_a_small_sphere_in_water_um2_per_um3": {"400 to 700 nm": 6.5, "700 to 1350 nm": 2.4}, "mean_interband_ε2_from_800_to_2500_nm": 18}, "ground_state": {"method": "r²SCAN", "program": "dft", "energy_above_hull_meV_per_atom": 11, "magnetic_order": "none"}, "notes_on_the_results": {"notes": ["The free electrons' plasma energy is 3.68 eV (3.8 along a, 3.8 along b and 3.5 along c). The mean ε₁ first rises through zero at 0.63 eV, but with an ε₂ of 22 that is too damped to count as a plasmon. The lowest zero that is sharp, or has little loss, is the plasmon at 10.40 eV.", "Up to 8 eV, the mean ε₂ of the transitions between bands has local peaks of 37 at 2.2 eV and 24 at 4.3 eV. It is already over 1 at 0.3 eV, the lowest energy that is looked at, so no onset is given. A clear window, in which it stays under 1 just above the plasmon, is looked for only where the plasmon lies under 5 eV.", "The absorption of a small sphere of it in water has no strong, clear peak between 0.5 and 5 eV, but rises to 31 μm² per μm³ by 5 eV. The sphere's plasmon needs ε₁ near −3.5 and a small ε₂.", "From 2.93 eV to 3.13 eV, ε₁ is negative for one polarisation and positive for another. But to count as hyperbolic it has to be larger in size than ε₂ in both, and no such range is 0.05 eV wide. Within that stretch it comes nearest at 2.98 eV, where ε is 0.48 + 32i along a, 0.27 + 30i along b and −0.56 + 31i along c."]}, "run_times": {"this_property": ["r²SCAN single point with independent-particle optics (12 atoms, 432 k-points, 195 bands, k·p interpolation between the k-points): 5.6 min on 4 vCPUs (AMD EPYC)."]}}